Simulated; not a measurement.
{"material": "amorphous Al₀.₉Si₀.₁O₁.₅₅ on monolayer MoS₂", "family": "amorphous insulators on monolayer channels", "design": {"channel": "MoS2", "host": "Al", "guest": "Si", "share": 0.1, "nitrogen": 0}, "what": "one cell of amorphous Al₀.₉Si₀.₁O₁.₅₅", "formula": "Al44O76Si5", "method": "Quenched from the melt with the learned potential PET-MAD, which also gave the vibrations, and relaxed with its cell in r²SCAN (our DFT code). The gap with vibrations is from one snapshot, so its difference from the gap at rest is noisy. A gap is at Γ. It passes over one filled level for every 20 anions, and up to as many empty ones that are spread over fewer than ten atoms. Our DFT code is version 0.2.0, and VASP is version 6.6.1, in our patched build r10. PET-MAD gives forces in two ways, as the gradient of its energy and by a quicker direct prediction, which needn't agree with it. This cell was quenched with the gradient, and the glasses in the method's own check against measurements with the direct forces. The optical permittivity is from r²SCAN in VASP.", "check_against_measurements": {"summary": "This method failed its check, against 20 barriers for holes by photoemission on MoS₂ and WS₂ of one or more layers. A change of insulator was 1.31 eV off (root mean square), where 0.5 was allowed and predicting no change gives 1.28. The values were 1.0 eV off, and the worst, one each of TiO₂ and ZnO, 2.5 eV. Three changes of channel on silica were 0.95 eV off, against 0.57. Six conduction edges by internal photoemission were from 0.4 eV too low to 1.4 eV too high. These figures are from before hydrogen was tethered to the anions in the melt. The channel's gap, which the barrier for electrons subtracts, is unchecked, as are the density, the permittivity and the bonds.", "properties": {}}, "caveats": ["By our own rule, a cell is partly crystallised if its cations' strongest Bragg peak is over half a perfect crystal's. Glassy ones have 0.15 to 0.4 of it, and some lie between.", "The hybrid's gaps of these glasses can miss those of real films by about 2 eV either way. Silica's is 9.9 eV against a measured 8.9 (Afanas'ev and Stesmans, 2000)."], "quench_ps": 13.8, "partly_crystallised": false, "density_g_cm3": 2.76, "optical_permittivity_zz": 2.531, "gap_ev": {"r2scan": 4.578, "hse06": 5.687, "dielectric_dependent_pbe0": 7.901, "dielectric_dependent_pbe0_with_vibrations": 7.637}, "cations": {"Al": {"anions_around": 4.432, "median_bond_angstrom": 1.8}, "Si": {"anions_around": 4.2, "median_bond_angstrom": 1.623}}, "largest_force_left_ev_angstrom": 0.033, "structure_from_learned_potential": {"lattice_angstrom": [[11.599, 0.0, 0.0], [0.0, 11.599, 0.0], [0.0, 0.0, 11.599]], "sites_fractional": [["O", 0.9341, 0.4624, 0.0461], ["O", 0.9533, 0.0494, 0.387], ["O", 0.2159, 0.9049, 0.046], ["O", 0.5009, 0.3316, 0.7473], ["Al", 0.1452, 0.6783, 0.357], ["O", 0.2225, 0.355, 0.0737], ["Al", 0.3344, 0.6309, 0.8048], ["O", 0.789, 0.6479, 0.0374], ["Al", 0.153, 0.0148, 0.9164], ["O", 0.0037, 0.6601, 0.4159], ["O", 0.6487, 0.8113, 0.1122], ["O", 0.5536, 0.1492, 0.6049], ["Al", 0.4045, 0.4372, 0.8117], ["O", 0.4844, 0.5733, 0.7766], ["Al", 0.202, 0.2672, 0.9406], ["O", 0.1161, 0.1293, 0.5486], ["Al", 0.0543, 0.2461, 0.765], ["Al", 0.1866, 0.7681, 0.102], ["Al", 0.4532, 0.9567, 0.8625], ["Al", 0.6835, 0.1697, 0.3809], ["Al", 0.5421, 0.7062, 0.7888], ["Si", 0.9958, 0.1218, 0.1135], ["Al", 0.8119, 0.3351, 0.5064], ["Al", 0.2602, 0.8687, 0.7546], ["O", 0.111, 0.9091, 0.8009], ["Al", 0.0496, 0.0168, 0.4917], ["Al", 0.6501, 0.1138, 0.9207], ["O", 0.1462, 0.3114, 0.6685], ["Al", 0.0311, 0.5089, 0.4437], ["O", 0.9018, 0.2219, 0.0747], ["O", 0.5138, 0.9508, 0.2523], ["Al", 0.2294, 0.2052, 0.5898], ["O", 0.8681, 0.8062, 0.78], ["O", 0.0307, 0.0391, 0.01], ["O", 0.7251, 0.3479, 0.6379], ["O", 0.0748, 0.3478, 0.8825], ["Al", 0.9919, 0.8741, 0.7171], ["Al", 0.6809, 0.3696, 0.2569], ["O", 0.8405, 0.5971, 0.273], ["O", 0.7631, 0.7652, 0.4675], ["O", 0.5536, 0.8881, 0.4732], ["O", 0.6592, 0.9629, 0.8406], ["Al", 0.5743, 0.9369, 0.1145], ["Al", 0.7223, 0.8312, 0.801], ["O", 0.2306, 0.723, 0.4866], ["O", 0.356, 0.1106, 0.4669], ["O", 0.292, 0.3255, 0.5173], ["O", 0.3142, 0.3054, 0.294], ["O", 0.491, 0.969, 0.7071], ["O", 0.4522, 0.9497, 0.0225], ["O", 0.3398, 0.5303, 0.9236], ["Al", 0.242, 0.2206, 0.1731], ["Al", 0.4212, 0.0493, 0.331], ["O", 0.7072, 0.1604, 0.7787], ["O", 0.5985, 0.5735, 0.505], ["O", 0.8883, 0.8477, 0.2908], ["O", 0.5628, 0.4694, 0.2912], ["O", 0.6422, 0.7575, 0.6851], ["O", 0.302, 0.979, 0.8511], ["Si", 0.256, 0.8657, 0.4781], ["O", 0.3302, 0.3096, 0.8683], ["Al", 0.2625, 0.5082, 0.0525], ["Al", 0.9144, 0.6593, 0.7225], ["Si", 0.8684, 0.9817, 0.3055], ["O", 0.844, 0.3756, 0.868], ["Al", 0.4026, 0.2595, 0.4232], ["O", 0.936, 0.4034, 0.4715], ["O", 0.2984, 0.9152, 0.6053], ["Al", 0.2917, 0.4586, 0.3084], ["O", 0.1386, 0.1506, 0.8424], ["O", 0.384, 0.5166, 0.413], ["O", 0.5104, 0.36, 0.4951], ["O", 0.3516, 0.8982, 0.3825], ["O", 0.1234, 0.5307, 0.5672], ["O", 0.7073, 0.3378, 0.4002], ["O", 0.3497, 0.5233, 0.1801], ["Si", 0.6611, 0.6971, 0.0376], ["O", 0.1299, 0.9042, 0.4459], ["Al", 0.5782, 0.301, 0.6207], ["Al", 0.9759, 0.4615, 0.9008], ["Al", 0.4138, 0.0455, 0.5995], ["Al", 0.4155, 0.2096, 0.7972], ["O", 0.9912, 0.5773, 0.8149], ["O", 0.7478, 0.4223, 0.1354], ["O", 0.154, 0.5204, 0.341], ["Al", 0.8688, 0.7153, 0.358], ["Al", 0.6241, 0.0472, 0.7031], ["O", 0.3365, 0.1495, 0.6836], ["Al", 0.699, 0.9071, 0.4822], ["O", 0.8797, 0.0509, 0.1807], ["O", 0.5019, 0.1147, 0.8758], ["Al", 0.8221, 0.3451, 0.0204], ["O", 0.7367, 0.0076, 0.3635], ["O", 0.0962, 0.1739, 0.1916], ["O", 0.1807, 0.6355, 0.0406], ["Al", 0.7918, 0.2855, 0.7613], ["Al", 0.841, 0.5482, 0.1336], ["O", 0.5624, 0.6049, 0.0719], ["Al", 0.7631, 0.1473, 0.1148], ["O", 0.7346, 0.9861, 0.613], ["O", 0.3019, 0.5003, 0.7122], ["Al", 0.4889, 0.8321, 0.3493], ["O", 0.4143, 0.7853, 0.8234], ["O", 0.9152, 0.2068, 0.7075], ["Si", 0.5186, 0.49, 0.4314], ["O", 0.3308, 0.0881, 0.2141], ["Al", 0.4908, 0.5844, 0.2012], ["O", 0.1776, 0.7642, 0.2464], ["O", 0.5253, 0.169, 0.3617], ["O", 0.8131, 0.5983, 0.6363], ["Al", 0.2233, 0.4261, 0.6125], ["O", 0.6448, 0.7359, 0.8981], ["O", 0.9583, 0.9816, 0.6159], ["Al", 0.3216, 0.0118, 0.0798], ["Al", 0.1498, 0.6723, 0.6127], ["O", 0.4899, 0.6998, 0.2921], ["O", 0.7066, 0.2155, 0.2344], ["O", 0.7095, 0.2367, 0.994], ["Al", 0.8532, 0.0922, 0.6126], ["O", 0.2563, 0.1405, 0.0242], ["O", 0.6681, 0.042, 0.0597], ["O", 0.2332, 0.7175, 0.7304], ["O", 0.7956, 0.1793, 0.5028], ["O", 0.0217, 0.7434, 0.6439], ["Al", 0.6992, 0.6645, 0.5705]]}, "structure_after_r2scan": {"lattice_angstrom": [[11.922, -0.108, -0.146], [-0.108, 11.089, -0.388], [-0.146, -0.388, 11.594]], "sites_fractional": [["O", 0.9497, 0.4784, 0.0469], ["O", 0.9252, 0.0459, 0.4229], ["O", 0.202, 0.8957, 0.0373], ["O", 0.4926, 0.3082, 0.7509], ["Al", 0.1335, 0.693, 0.3638], ["O", 0.218, 0.3485, 0.064], ["Al", 0.3502, 0.6263, 0.8127], ["O", 0.8013, 0.6825, 0.0602], ["Al", 0.1091, 0.0184, 0.943], ["O", 0.9972, 0.6455, 0.408], ["O", 0.6512, 0.832, 0.1293], ["O", 0.5704, 0.1371, 0.595], ["Al", 0.4005, 0.4173, 0.813], ["O", 0.4899, 0.5493, 0.7775], ["Al", 0.1913, 0.259, 0.9267], ["O", 0.1615, 0.0868, 0.4748], ["Al", 0.0476, 0.2375, 0.7485], ["Al", 0.1796, 0.758, 0.0964], ["Al", 0.4593, 0.9355, 0.8516], ["Al", 0.6667, 0.2434, 0.385], ["Al", 0.5607, 0.6823, 0.7965], ["Si", 0.9823, 0.1267, 0.1362], ["Al", 0.8064, 0.3947, 0.5304], ["Al", 0.2254, 0.8712, 0.78], ["O", 0.0884, 0.9014, 0.8286], ["Al", 0.0517, 0.9945, 0.4849], ["Al", 0.6473, 0.1148, 0.9275], ["O", 0.1492, 0.2627, 0.6487], ["Al", 0.0426, 0.4958, 0.441], ["O", 0.9041, 0.2384, 0.1041], ["O", 0.49, 0.9624, 0.262], ["Al", 0.2535, 0.1741, 0.5556], ["O", 0.8691, 0.8012, 0.7617], ["O", 0.9944, 0.0293, 0.0301], ["O", 0.7223, 0.367, 0.6593], ["O", 0.0893, 0.3604, 0.8578], ["Al", 0.9919, 0.8775, 0.7121], ["Al", 0.7211, 0.439, 0.2603], ["O", 0.8194, 0.5781, 0.2773], ["O", 0.7606, 0.7645, 0.4685], ["O", 0.5513, 0.9132, 0.4799], ["O", 0.682, 0.9678, 0.843], ["Al", 0.5595, 0.9467, 0.1265], ["Al", 0.7356, 0.8257, 0.8135], ["O", 0.2276, 0.7047, 0.5027], ["O", 0.3852, 0.1287, 0.4414], ["O", 0.2974, 0.3233, 0.5243], ["O", 0.298, 0.3036, 0.2878], ["O", 0.5061, 0.958, 0.7008], ["O", 0.4528, 0.9333, 0.0181], ["O", 0.3543, 0.5219, 0.9302], ["Al", 0.2315, 0.2172, 0.164], ["Al", 0.4289, 0.1028, 0.2945], ["O", 0.6939, 0.174, 0.7835], ["O", 0.5821, 0.5971, 0.5096], ["O", 0.8962, 0.8394, 0.2971], ["O", 0.5806, 0.4966, 0.2825], ["O", 0.6574, 0.7404, 0.698], ["O", 0.3132, 0.9724, 0.8606], ["Si", 0.2336, 0.8554, 0.5076], ["O", 0.3193, 0.2807, 0.8547], ["Al", 0.2673, 0.5021, 0.0474], ["Al", 0.9156, 0.6498, 0.7018], ["Si", 0.8544, 0.9758, 0.3123], ["O", 0.8644, 0.3631, 0.8731], ["Al", 0.4034, 0.2984, 0.4208], ["O", 0.9348, 0.4002, 0.465], ["O", 0.2139, 0.9043, 0.637], ["Al", 0.2946, 0.4637, 0.3016], ["O", 0.0969, 0.1395, 0.8462], ["O", 0.4135, 0.468, 0.3977], ["O", 0.5331, 0.3551, 0.5097], ["O", 0.3507, 0.9, 0.4594], ["O", 0.1198, 0.5111, 0.5781], ["O", 0.6997, 0.4168, 0.4181], ["O", 0.3526, 0.5262, 0.177], ["Si", 0.6698, 0.7113, 0.0519], ["O", 0.1147, 0.8598, 0.4326], ["Al", 0.5856, 0.2931, 0.6375], ["Al", 0.9881, 0.4662, 0.9007], ["Al", 0.4531, 0.0284, 0.5627], ["Al", 0.4107, 0.1768, 0.7866], ["O", 0.9721, 0.5729, 0.8062], ["O", 0.7537, 0.4411, 0.1123], ["O", 0.1624, 0.5214, 0.3473], ["Al", 0.8659, 0.7068, 0.3662], ["Al", 0.6395, 0.0417, 0.6996], ["O", 0.3506, 0.1134, 0.6548], ["Al", 0.6948, 0.9115, 0.4735], ["O", 0.871, 0.0624, 0.2045], ["O", 0.5017, 0.1035, 0.8818], ["Al", 0.8358, 0.3462, 0.0205], ["O", 0.7265, 0.9865, 0.3503], ["O", 0.0944, 0.1698, 0.2043], ["O", 0.1752, 0.6194, 0.0245], ["Al", 0.7953, 0.2827, 0.7599], ["Al", 0.8513, 0.5628, 0.1256], ["O", 0.5732, 0.6148, 0.0797], ["Al", 0.756, 0.168, 0.1353], ["O", 0.7497, 0.9958, 0.5994], ["O", 0.2966, 0.4879, 0.7219], ["Al", 0.4634, 0.8522, 0.3649], ["O", 0.4418, 0.7683, 0.8289], ["O", 0.9094, 0.2149, 0.6818], ["Si", 0.553, 0.4798, 0.4269], ["O", 0.3391, 0.0993, 0.1726], ["Al", 0.4923, 0.5949, 0.2013], ["O", 0.1755, 0.7488, 0.2394], ["O", 0.5268, 0.2237, 0.3252], ["O", 0.8186, 0.5753, 0.6004], ["Al", 0.2141, 0.4019, 0.6238], ["O", 0.6612, 0.7316, 0.9087], ["O", 0.9769, 0.992, 0.6172], ["Al", 0.3184, 0.0032, 0.0357], ["Al", 0.1585, 0.6589, 0.6312], ["O", 0.4665, 0.7158, 0.2951], ["O", 0.7304, 0.2697, 0.2533], ["O", 0.727, 0.233, 0.9988], ["Al", 0.8581, 0.1049, 0.5621], ["O", 0.2185, 0.1251, 0.011], ["O", 0.6456, 0.0652, 0.0836], ["O", 0.2357, 0.7108, 0.7588], ["O", 0.7728, 0.2178, 0.4914], ["O", 0.029, 0.7337, 0.6433], ["Al", 0.7015, 0.6642, 0.5683]]}, "run_times": ["r²SCAN and HSE06 on the channel in our DFT code, 2 runs (3 to 12 atoms): 8 to 30 s each on 16 vCPUs (AMD EPYC, Intel Xeon).", "melt and quench of the film with PET-MAD, 16 runs (147 atoms): 881 to 2,013 s each on 4 vCPUs (Intel Xeon).", "relaxation of the sheet on the film with PET-MAD and D3, 16 runs (183 atoms): 422 to 798 s each on 4 vCPUs (AMD EPYC).", "r²SCAN+rVV10 relaxation of the stack in our DFT code, 16 runs (183 atoms): 65 to 716 s each on 16 vCPUs (AMD EPYC, Intel Xeon).", "melt, quench and vibrations of the glass with PET-MAD, on its energy's gradient, 6 runs (125 atoms): 4,463 to 4,611 s each on 4 vCPUs (AMD EPYC).", "r²SCAN relaxation of the glass in our DFT code, 6 runs (125 atoms): 143 to 1,448 s each on 16 vCPUs (AMD EPYC, Intel Xeon).", "levels of the glass in our DFT code, once with HSE06 and twice with dielectric-dependent PBE0, 6 runs (125 atoms): 157 to 767 s each on 16 vCPUs (AMD EPYC, Intel Xeon)."]}